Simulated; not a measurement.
{"formula": "Rb2MgH4", "space_group": "Pnma", "property": "band gap under pressure", "method": {"name": "r²SCAN, from cells of slightly less and more volume with the shape and atoms relaxed, at 0 K", "program": "dft", "known_error": "In our tests of r²SCAN on nine mostly stiff crystals without moments, the gap's dE/d ln V was on average 1.0 eV from the measured one and its dE/dP 7 meV per GPa, though a soft crystal's error per GPa can be many times that."}, "notes": ["The remaining notes are on the crystal's structure and ground state.", "The gap in r²SCAN is typically 20 to 30% too narrow, by our tests."], "caution": "Some of these results are doubtful; see the notes after them.", "structure": {"cell": {"a": 8.136, "b": 6.319, "c": 11.138}, "sites": [["Rb", "4c", 0.009, 0.25, 0.1979], ["Rb", "4c", 0.3462, 0.25, 0.9151], ["Mg", "4c", 0.2762, 0.25, 0.5794], ["H", "4c", 0.188, 0.25, 0.4259], ["H", "4c", 0.5013, 0.25, 0.5801], ["H", "8d", 0.1935, 0.0126, 0.6534]], "relaxed_in": "r²SCAN", "starting_structure": "a calculated one from the Materials Project"}, "values": {"gap_slope_with_pressure_meV_per_GPa": 70.1, "gap_slope_with_log_volume_eV": -0.95, "least_direct_gap_slope_with_log_volume_eV": -0.45, "hydrostatic_bulk_modulus_GPa": 13.6}, "ground_state": {"method": "r²SCAN", "program": "dft", "energy_above_hull_meV_per_atom": 27, "band_gap_eV": 4.44, "magnetic_order": "none"}, "notes_on_the_results": {"notes": ["With 2% less and more volume (steps of 0.02 in ln V), and the shape and atoms relaxed, the pressure changes by +0.28 and −0.26 GPa, which is a bulk modulus of 13.6 GPa. Each 1% of volume changes a by 0.23%, b by 0.38% and c by 0.38%.", "The r²SCAN gap changes by +18 meV when squeezed and by −20 meV when stretched, so dE/d ln V is −0.95 eV and dE/dP is 70.1 meV per GPa.", "The least direct gap changes by +9 meV when squeezed and by −9 meV when stretched, so its dE/d ln V is −0.45 eV and its dE/dP is 32.9 meV per GPa.", "A slope of under 1 eV in the volume is within the method's error, so even its sign is unsure.", "The remaining notes are on the crystal's structure and ground state.", "The crystal lies 27 meV per atom above another structure of this formula, one built by analogy in space group I4/mmm."]}, "run_times": {"this_property": ["r²SCAN relaxation in a fixed cell, 6 runs (28 atoms, 72 k-points): from 13 s (2 steps) to 24 s (4 steps) on 16 vCPUs (AMD EPYC), summing to 1.9 min.", "r²SCAN single point with band energies, 3 runs (28 atoms, bands at 36 k-points): from 9 s (18 k-points) to 13 s (16 k-points) on 16 vCPUs (AMD EPYC), summing to 34 s.", "Together these used 39 vCPU-minutes."]}}